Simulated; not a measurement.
{"material": "amorphous Ge₀.₉La₀.₁O₁.₄₂N₀.₃₅ on Si₃Ge", "family": "amorphous insulators on silicon, germanium and other cubic channels", "design": {"channel": "Si3Ge", "host": "Ge", "guest": "La", "share": 0.1, "nitrogen": 0.2}, "what": "band alignment of amorphous Ge₀.₉La₀.₁O₁.₄₂N₀.₃₅ and Si₃Ge(001), as the mean of 10 stacks", "method": "A stack is periodic, with two abrupt interfaces on Si₃Ge(001), and has no native oxide, interlayer, hydrogen or fixed charge. The insulator has just enough extra anions to take the electrons of the faces' cut bonds. The channel is an unstrained, ordered cell of eight atoms, and not a random alloy. The insulator was melted and quenched between the faces by the learned potential PET-MAD, with every mass set to 25 u, under restraints that keep the channel whole, its back bonds free of anions, the anions apart and the film unpolarised. Then r²SCAN relaxed it for up to about eight steps at one k-point, with the channel's inner planes held, and lined up the two sides by the potentials at their atoms. The insulator's edges are medians over 6 cells of the glass alone, which PET-MAD quenched and r²SCAN relaxed. They are from PBE0 with 1/ε∞ of exact exchange, in one snapshot of PET-MAD's zero-point and 300 K vibrations. The channel's edges are HSE06's at r²SCAN's lattice, with the valence edge raised as spin–orbit coupling raises r²SCAN's. The code is our DFT code, but for the channel's lattice and spin–orbit shift and the glass's ε∞, which are VASP's. The optical permittivity is from r²SCAN in VASP.", "check_against_measurements": {"summary": "This method failed its check, against internal photoemission from one group on 12 channels and photoemission from seven groups on silicon. Between channels, a change in the insulator's conduction edge over the channel's valence edge was 0.68 eV off (root mean square), where 0.5 was allowed and predicting no change gives 0.70. A change of insulator was 0.69 eV off for electrons, against 0.64, and 0.87 for holes, against 0.92. Without silica, both were about twice as far off as predicting no change. Against internal photoemission, the conduction edges of insulators other than silica lay 0.5 eV too low on silicon, on average, and 0.5 eV too high on germanium. Barriers for holes were 0.7 eV too high on average, and Al₂O₃'s and HfO₂'s on silicon 0.9 to 2.3 eV too high. Nine of the alloy channels weren't compared, SiGe among them. The channel's gap, which the barrier for electrons subtracts, is unchecked, as are the density, the permittivity and the bonds.", "properties": {}}, "caveats": ["The potential feels no long-range field, and it sets where the ions near the interface end up, and so the interface's dipole. Melting eight pairs again in r²SCAN moved their mean barriers by up to 0.7 eV, and the standard errors leave that out.", "A stack has a gap if r²SCAN gives it over 0.3 eV at its one k-point. The others are averaged in, and the mean is unsound if they are the majority.", "By our own rule, a cell is partly crystallised if its cations' strongest Bragg peak is over half a perfect crystal's. Glassy ones have 0.15 to 0.4 of it, and some lie between.", "The hybrid's gaps of these glasses can miss those of real films by about 2 eV either way. Silica's is 9.9 eV against a measured 8.9 (Afanas'ev and Stesmans, 2000)."], "percent_of_stacks_with_a_gap": 10.0, "channel_gap_ev": 0.915, "values": {"electron_barrier_ev": null, "hole_barrier_ev": null, "insulator_gap_ev": 5.027, "density_g_cm3": 4.255, "optical_permittivity": 3.203}, "standard_errors_of_sampling": {"electron_barrier_ev": 0.177, "hole_barrier_ev": 0.191, "insulator_gap_ev": 0.067, "density_g_cm3": 0.081, "optical_permittivity": 0.04}, "standard_deviation_between_stacks_ev": 0.439, "with_the_glass_edges_from": {"r2scan": {"electron_barrier_ev": null, "hole_barrier_ev": null}, "hse06": {"electron_barrier_ev": null, "hole_barrier_ev": null}, "dielectric_dependent_pbe0_at_rest": {"electron_barrier_ev": null, "hole_barrier_ev": null}}, "partly_crystallised_but_counted_with_the_rest": {"stacks": "0 of 10", "cells_of_the_glass": "0 of 6"}, "definitions": "The barrier for holes is the channel's valence edge less the insulator's, and that for electrons is the insulator's conduction edge less the channel's. By our own rule, the glass's valence edge passes over one filled level for every 20 anions, which in oxides usually puts it 0.2 to 0.7 eV under the highest, and with nitrogen can put it further. Its conduction edge passes over up to as many empty levels that are spread over fewer than ten atoms.", "notes_on_the_results": {"why_null": "Most of this design's stacks have no gap, so charge can cross their interfaces and pin the line-up. The mean barriers are left null, as are those of each stack with no gap."}, "run_times": ["r²SCAN and HSE06 on the channel's crystal in our DFT code (8 atoms): 120 s on 16 vCPUs (Intel Xeon).", "melt, quench and vibrations of the glass with PET-MAD, 6 runs (111 atoms): 2,369 to 2,764 s each on 4 vCPUs (AMD EPYC).", "r²SCAN relaxation of the glass in our DFT code, 6 runs (111 atoms): 261 to 869 s each on 16 vCPUs (AMD EPYC, Intel Xeon).", "levels of the glass in our DFT code, once with HSE06 and twice with dielectric-dependent PBE0, 6 runs (111 atoms): 520 to 758 s each on 16 vCPUs (AMD EPYC, Intel Xeon).", "melt and quench of the insulator on the channel with PET-MAD, 10 runs (233 atoms): 593 to 1,568 s each on 16 vCPUs (AMD EPYC, Intel Xeon).", "r²SCAN relaxation of the stack in our DFT code, 10 runs (233 atoms): 239 to 787 s each on 16 vCPUs (AMD EPYC, Intel Xeon)."]}